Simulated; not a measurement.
{"formula": "Cs2Hg2SnBr4", "space_group": "I4/mmm", "property": "optical response and colour of a metal", "method": {"name": "r²SCAN+rVV10", "program": "dft", "known_error": "In our tests on 21 metals, its reflectance near 633 nm missed the measured one by 4 percentage points in the median, but by 19 to 28 in copper, TiN and AuAl₂, and in an earlier test by 38 in VN."}, "notes": ["The spectrum is that of independent particles, without local fields or spin–orbit coupling. The free electrons' damping isn't calculated, but taken as 0.1 eV. The transitions between bands are smeared by 0.1 eV, and their lifetimes, which would smooth peaks and dips, are left out.", "A reflectance is a flat surface's at normal incidence, and the colour is that of its mirror reflection in daylight. They and ε are means over polarisations. The film is free-standing and has that mean ε, and the sunlight is AM1.5G. The sphere is far smaller than the wavelength, and a value for a range is a mean over photon energy. The dip is the lowest clear local minimum from 390 to 750 nm, and its place is only rough."], "caution": "Some of these results are doubtful; see the notes after them.", "structure": {"cell": {"a": 8.544, "c": 8.591}, "sites": [["Cs", "4d", 0, 0.5, 0.25], ["Hg", "4e", 0, 0, 0.336], ["Sn", "2a", 0, 0, 0], ["Br", "8h", 0.2405, 0.2405, 0]], "relaxed_in": "r²SCAN+rVV10", "starting_structure": "a calculated one from the Alexandria database"}, "values": {"unscreened_plasma_energy_of_free_electrons_eV": null, "polarisation_of_plasmon_and_onset": "none, as they are those of the mean ε", "lowest_plasmon_eV": null, "interband_onset_eV": null, "reflectance_percent": {"450 nm": 23, "550 nm": 22, "633 nm": 34, "650 nm": 40}, "permittivity_at_633_nm": {"ε1": 4.3, "ε2": 0.15}, "dip_in_reflectance": {"wavelength_nm": 610, "reflectance_percent": 15}, "interband_ε2": {"0.5 eV": 62, "0.75 eV": 7.3, "1 eV": 1.9, "1.25 eV": 0.71, "1.5 eV": 0.31, "2 eV": 0.24, "3 eV": 2.6, "5 eV": 3.2}, "colour_CIELAB": {"L*": 53, "a*": 1, "b*": -2, "C*": 2}, "sunlight_absorbed_by_an_opaque_piece_percent": 66, "daylight_through_a_10_nm_film_percent": 81, "width_of_hyperbolic_range_eV": 1.41, "absorption_of_a_small_sphere_in_water_um2_per_um3": {"400 to 700 nm": 13, "700 to 1350 nm": 13}, "mean_interband_ε2_from_800_to_2500_nm": 7.4}, "ground_state": {"method": "r²SCAN+rVV10", "program": "dft", "energy_above_hull_meV_per_atom": 27, "magnetic_order": "none"}, "notes_on_the_results": {"notes": ["In this method it is a semimetal, whose few free carriers depend on how the Fermi level is smeared. Their plasma energy comes out about 0.8 eV (0.3 across c and 1.3 along c), which is too rough to count as a value, and the plasmon gets none either.", "Up to 8 eV, the mean ε₂ of the transitions between bands has local peaks of 90 at 0.4 eV, 4.7 at 3.7 eV and 4.3 at 5.3 eV. It is already over 1 at 0.3 eV, the lowest energy that is looked at, so no onset is given. But it falls under 1 higher up. Counting only energies below 5 eV, it stays there longest from 1.16 eV, and that stretch ends at 2.10 eV.", "At 633 nm, by axis, ε is 6.8 + 0.07i across c and −0.60 + 0.31i along c. Depending on the polarisation, it reflects 20% across c and 62% along c, a contrast of 42 points.", "Between 0.5 and 5 eV, a small sphere of it in water absorbs with its most prominent peak at 1.74 eV, where its cross-section for each volume is 140 μm² per μm³ and ε is −3.5 + 0.44i for the polarisation that absorbs most. The sphere's plasmon needs ε₁ near −3.5 and a small ε₂.", "From 0.56 eV to 1.97 eV the crystal is hyperbolic: ε₁ is negative for one polarisation and positive for another, and in both larger in size than ε₂. The loss matters least at 1.64 eV, where ε is 6.0 + 0.04i across c and −4.9 + 0.59i along c. Its lower end is set by the negative ε₁, and just beyond it ε is −112 + 115i along c. Its upper end is set by the negative ε₁, and just beyond it ε is −0.24 + 0.38i along c.", "The remaining notes are on the crystal's structure and ground state.", "The ground state's bands, in r²SCAN+rVV10, touch or overlap only slightly, and that functional can close a real gap."]}, "run_times": {"this_property": ["r²SCAN+rVV10 single point with independent-particle optics (9 atoms, 5×5×5 k-mesh, 134 bands, k·p interpolation between the k-points): 96 s on 4 vCPUs (Intel Xeon)."]}}